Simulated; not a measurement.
{"formula": "Fr2YbI4", "space_group": "I4/mmm", "property": "effective masses", "method": {"name": "r²SCAN+rVV10 without spin–orbit coupling or phonons, as the bare bands' conductivity masses, averaged over each edge's carriers at 300 K", "program": "The DFT code and BoltzTraP2 26.3.1"}, "notes": ["A carrier's mass is the harmonic mean over directions.", "The distance to the next band is the least at one k-point, among the states within 0.1 eV of the edge.", "A density-of-states mass gives the effective density of states at 300 K, and can lie under the conductivity mass where a band isn't parabolic.", "Spin–orbit coupling on its heavy atoms can change the masses markedly.", "Values are capped at 50 mₑ. A heavier mass is only rough, and the interpolation's noise can make it far too light.", "The remaining notes are on the crystal's structure and ground state.", "Nearly all the compounds of Fr from which the hull is built are copies of like elements' compounds, so a missing competing phase is likelier than usual.", "r²SCAN binds trivalent Yb too weakly, by about 0.6 eV for each Yb atom beyond its usual error, and divalent YbCl₂ by 0.4, in our tests against measurement.", "r²SCAN puts ytterbium's filled 4f states too high, so the real gap may be much wider than r²SCAN's.", "The ground state's two gaps alone don't show whether spin–orbit coupling has inverted the bands.", "With spin–orbit coupling a gap in r²SCAN+rVV10 is usually too narrow, unless the bands are inverted, so it needn't be nearer the real one than the gap without."], "caution": "Some of these results are doubtful; see the notes after them.", "structure": {"cell": {"a": 6.05, "c": 19.329}, "sites": [["Fr", "4e", 0, 0, 0.3598], ["Yb", "2a", 0, 0, 0], ["I", "4c", 0, 0.5, 0], ["I", "4e", 0, 0, 0.1608]], "relaxed_in": "r²SCAN+rVV10", "starting_structure": "a guess, made by putting other elements into another crystal's structure, with its cell estimated from like compounds, by learned potentials and a fit to DFT's volumes"}, "values": {"electron_mass_mₑ": 0.34, "electron_masses_by_direction_mₑ": {"in the ab plane": 0.32, "along c": 0.37}, "electron_density_of_states_mass_mₑ": 0.34, "effective_density_of_conduction_states_at_300_K_per_cm3": 5e+18, "conduction_bottom_at": "Γ", "distance_to_the_next_conduction_band_eV": 0.03, "hole_mass_mₑ": "over 50", "hole_masses_by_direction_mₑ": {"in the ab plane": "over 50", "along c": "over 50"}, "hole_density_of_states_mass_mₑ": 35, "effective_density_of_valence_states_at_300_K_per_cm3": 5.2e+21, "valence_top_at": "Γ", "distance_to_the_next_valence_band_eV": 0.0}, "ground_state": {"method": "r²SCAN+rVV10", "program": "dft", "energy_above_hull_meV_per_atom": 12, "magnetic_order": "none"}, "notes_on_the_results": {"notes": ["Holes, whose edge lies at Γ: 64 mₑ in the ab plane and 1600 along c, with a harmonic mean of 94. Their density-of-states mass, with all bands and valleys, is 35.2 mₑ. At the edge's own wavevector, the next band lies 0.02 eV lower. Among the states within 0.1 eV of the edge, that vertical distance falls to zero.", "The gap of these bands, 0.93 eV, is well under HSE06's, 3.04, so their edges may be other states than the real ones, or have other shapes.", "r²SCAN+rVV10 puts ytterbium's filled 4f states too high, so the holes here may be theirs where a real crystal's aren't."], "on_the_method": {"known_error": "We have no test on bands as narrow as its holes', whose masses depend strongly on the functional, and whose real carriers often hop as small polarons."}}, "run_times": {"this_property": ["r²SCAN+rVV10 single point with band energies, 3 runs (7 atoms, 75 k-points): from 98 s (bands at 20 k-points) to 2.2 min (bands at 52 k-points) on 4 vCPUs (Intel Xeon), summing to 5.8 min.", "r²SCAN+rVV10 single point with band energies, 3 runs (7 atoms, 75 k-points): from 32 s (bands at 71 k-points) to 67 s (bands at 320 k-points) on 16 vCPUs (Intel Xeon), summing to 2.5 min.", "BoltzTraP2, band interpolation and Boltzmann transport (7 atoms, 9 bands, 172 irreducible k-points): 5 s on 4 vCPUs (AMD EPYC).", "Together these used 64 vCPU-minutes."]}}